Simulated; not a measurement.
{"formula": "MgIn2S4", "space_group": "Fd-3m", "property": "point defect", "of": {"defect": "Pm on In's site"}, "method": {"name": "r²SCAN supercell at one k-point, searched from several starting structures in PBEsol, corrected for its size, and set against HSE06's band edges, with the 4f electrons of Pm held in the core, as many as Pm³⁺ has", "program": "VASP 6.6.1, with our DFT code for the band edges and the permittivity, and pydefect 0.10.1 for the correction", "known_error": "This sort of defect wasn't checked systematically, but donors' levels deeper than 0.1 eV were 0.4 eV from measured ones on average, and anion vacancies' 0.6 eV; any level at which the 4f shell of Pm gains or loses an electron is missing, and so is any charge that needs one; formation energies were 0.5 eV off for Schottky and Frenkel pairs, nearly all in halides, and a like calculation of neutral oxygen vacancies was 0.8 eV off."}, "notes": ["The 4f electrons of Pm are held in the core, so any band edge, level or trapping that they would bring is left out.", "An electron that might trap itself beside it wasn't sought. Only the nearest neighbours are listed, so longer bonds may be left out.", "The remaining notes are on the crystal's structure and ground state.", "The gap in r²SCAN is typically 20 to 30% too narrow, by our tests."], "caution": "Some of these results are doubtful; see the notes after them.", "values": {"stable_charges": null, "transition_levels": null, "formation_energy_with_fermi_level_at_valence_band_top_eV": null, "formation_energy_with_fermi_level_in_mid_gap_eV": null}, "structure": {"origin_choice": 2, "cell": {"a": 10.8}, "sites": [["Mg", "8a", 0.125, 0.125, 0.125], ["In", "16d", 0.5, 0.5, 0.5], ["S", "32e", 0.257, 0.257, 0.257]], "relaxed_in": "r²SCAN", "starting_structure": "a calculated one from the Materials Project"}, "ground_state": {"method": "r²SCAN", "program": "our DFT code", "energy_above_hull_meV_per_atom": 0, "magnetic_order": "none"}, "notes_on_the_results": {"notes": ["Charges from +2 to −2 were calculated, in a supercell of 56 atoms whose images lie 10.8 Å apart. There, at one mean-value k-point, away from Γ, VASP relaxed 15 defect structures with PBEsol, and then, with r²SCAN, the best at each charge that the defect held. A relaxation stops, often at its first step in the second functional, once it is predicted to gain under 4 meV more in the first or 8 meV in the second, and that gain is counted. One that runs out of steps may have up to 50 meV left. The size correction (after Kumagai and Oba) uses a static permittivity of 11.4.", "The band edges are HSE06's, by our DFT code, 2.7 eV apart. Aligned by the mean electrostatic potential, HSE06's valence-band top lies 0.38 eV below r²SCAN's, and its conduction-band bottom 0.17 eV above r²SCAN's, whose gap is 2.20 eV with the supercell's settings. Unless it is said below, a deep level stays put while those edges move, so its depth changes by that edge's shift.", "The defect's levels aren't settled, since the search for a trapped hole found only one that has at most a quarter of its orbital on any one atom, and whose depth this method can't give.", "What follows is what came out all the same, and none of it is settled. The states that are counted give no level in the gap.", "At a charge of 0, it has 6 S at 2.80 Å, where In had 6 S at 2.63 Å.", "At a charge of +2 it can rearrange, but the best such structure that was found misses being stable by 0.79 eV where it comes nearest: it has 6 S at 2.66 to 2.95 Å, where In had 6 S at 2.63 Å, and lies 0.7 Å off the site, and 2 S atoms have moved 0.7 to 0.8 Å off their sites, and two S have formed a bond of 2.16 Å.", "Formation energy, not settled: 0.66 eV with the Fermi level in mid-gap (0.66 eV at the valence-band top and 0.66 eV at the conduction-band bottom), under the conditions of growth that favour the defect most, with chemical potentials, counted from the elements at 0 K, of −4.28 eV for Pm and −0.24 eV for In, in equilibrium with solid MgS from the Materials Project and solid Pm₃InS₆ (structure by analogy).", "These further numbers aren't settled. At a charge of +1 the search for a trapped hole found one that is bound by 0.08 eV, but only 24% of it lies on its leading atom. The distortion that traps the hole costs 0.23 eV, so that its light would peak at 2.43 eV.", "The remaining notes are on the crystal's structure and ground state.", "Only estimates put some other structures of this formula higher, so one may still be lower. They rest partly on a stored DFT result in our DFT code's r²SCAN+rVV10, shifted by a fit to the scale of our DFT code's r²SCAN, and partly on a structure that a learned potential relaxed, and DFT didn't."]}, "run_times": {"this_property": ["Our DFT code, r²SCAN single point (14 atoms, 3×3×3 k-mesh): 3 s on 4 vCPUs (Intel Xeon 6975P-C).", "Our DFT code, HSE06 single point with band energies (14 atoms, 3×3×3 k-mesh, bands at 1 k-point): 76 s on 16 vCPUs (AMD EPYC).", "Our DFT code, r²SCAN single point with band energies (14 atoms, 4×4×4 k-mesh, bands at 4 k-points): 6 s on 4 vCPUs (AMD EPYC).", "Our DFT code, r²SCAN DFPT Γ-point phonons, permittivity and Born charges with their ground state (14 atoms, 4×4×4 k-mesh, further k-points of its own for the field's response): 32 s on 16 vCPUs (AMD EPYC).", "pydefect, finite-size charge corrections, 17 runs: 2 to 4 s each on 4 vCPUs, summing to 41 s.", "Its runs, timed or not, include those on the perfect crystal, and any on an element, but not those behind its hull of competing phases."]}}